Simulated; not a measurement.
{"formula": "Mg(NO3)2·2H2O", "space_group": "P2_1/c", "property": "surface energy and band edges", "of": {"face": "(1 0 0)", "termination": "O, with H at 0.25 Å beneath it as cut"}, "method": {"name": "r²SCAN+rVV10 on a slab, with HSE06 for the band edges that are marked so", "program": "dft", "known_error": "In our tests on ten faces, ionisation energies were on average 0.4 eV off in HSE06 and 0.8 in r²SCAN, and up to 1.1 and 1.7 too low (MgO), and seven faces' affinities 0.3 and 0.4 eV off on average, and up to 0.9 and 1.2; the surface energy is untested."}, "notes": ["Layers, chains or molecules can stay where the learned potential left them, with forces under the limit, so the outer atoms' moves are unsure.", "The cut breaks only hydrogen bonds, 16.0 H···O (1.94 to 2.02 Å) per nm², for the two new faces together.", "The slab is bare and stoichiometric. A learned potential (PET-OMat) chose its cut and starting positions, from which r²SCAN+rVV10 relaxed it, with its middle held. A reconstruction may have been missed.", "The remaining notes are on the crystal's structure and ground state.", "The gap in r²SCAN+rVV10 is typically 20 to 30% too narrow, by our tests."], "structure": {"cell": {"a": 5.682, "b": 5.862, "c": 8.504, "beta": 91.21}, "sites": [["Mg", "2a", 0, 0, 0], ["N", "4e", 0.2508, 0.1543, 0.3025], ["H", "4e", 0.3261, 0.7003, 0.0971], ["H", "4e", 0.3963, 0.7009, 0.4384], ["O", "4e", 0.0605, 0.1144, 0.2311], ["O", "4e", 0.2592, 0.7409, 0.4988], ["O", "4e", 0.2481, 0.2314, 0.9275], ["O", "4e", 0.4413, 0.0825, 0.2537]], "relaxed_in": "r²SCAN+rVV10", "starting_structure": "a calculated one from the Materials Project", "slab": {"atoms": 90, "thickness_A": 17.0, "surface_cell": {"a": 5.86, "b": 8.5, "gamma": 90.0}}}, "values": {"surface_energy_J_per_m2": 0.25, "cleavage_energy_meV_per_A2": 30.8, "ionisation_energy_eV": 7.42, "electron_affinity_eV": 3.39, "ionisation_energy_hse06_eV": 8.44, "electron_affinity_hse06_eV": 2.88, "gap_at_face_eV": 4.03, "tensile_surface_stress_averaged_over_directions_N_per_m": -0.4, "outer_atoms_move_out_from_slab_middle_A": {"O": -0.17}}, "ground_state": {"method": "r²SCAN+rVV10", "program": "dft", "energy_above_hull_meV_per_atom": 0, "magnetic_order": "none"}, "run_times": {"this_property": ["The learned potential PET-OMat, first guess at the structure, which DFT may not use (30 atoms): 18 s on 4 vCPUs (AMD EPYC).", "The learned potential PET-OMat, screening and relaxations of candidate slabs, 4 runs: from 11 s (at most 200 atoms) to 13 min (at most 128 atoms, 12 faces) on 16 vCPUs (AMD EPYC), summing to 22 min.", "r²SCAN+rVV10 relaxation in a fixed cell, 5 runs (cell with vacuum): from 26 s (90 atoms, 6 k-points, 7 steps) to 39 s (60 atoms, 6 k-points, 11 steps) on 16 vCPUs (AMD EPYC), summing to 2.8 min.", "r²SCAN+rVV10 single point, 9 runs: from 5 s (30 atoms, 48 k-points) to 23 s (90 atoms, 16 k-points, cell with vacuum) on 16 vCPUs (AMD EPYC), summing to 2.4 min.", "r²SCAN+rVV10 single point (30 atoms, 60 k-points): 8 s on 16 vCPUs (AMD EPYC).", "r²SCAN+rVV10 single point with band energies, 2 runs (90 atoms, cell with vacuum): 45 s (12 k-points, bands at 22 k-points) and 64 s (16 k-points, bands at 28 k-points) on 16 vCPUs (AMD EPYC).", "r²SCAN+rVV10 single point with band energies, 2 runs (30 atoms, 24 k-points, bands at 1 k-point): 8 to 9 s each on 4 vCPUs (AMD EPYC).", "HSE06 single point (30 atoms, 24 k-points): 15 s on 16 vCPUs (AMD EPYC).", "HSE06 single point, 2 runs (60 atoms, cell with vacuum): 71 s (6 k-points) and 79 s (9 k-points) on 16 vCPUs (AMD EPYC).", "Together these used 8.6 vCPU-hours.", "These runs were for 3 cuts of its faces together."]}}